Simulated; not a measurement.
{"fragment": "cyclo[CH(SiI)CHCHCHCH]", "formula": "SiC5H5I", "face": "hexagonal MoSi₂(10-11)", "about": "Part of a network of reactions for the thermal atomic layer deposition of MoSi2 on itself. The slab was cut from the crystal at rev-vdW-DF2's lattice (a = 4.612, c = 6.600 Å), and is 6.8 Å thick, with its lowest 45% of atoms held and Si outermost. In rev-vdW-DF2 it had the lowest surface energy, by only 0.7%, of 24 endings of 6 low-index faces that aren't polar, each in its smallest cell, at chemical potentials midway between those of the film's equilibria with its two neighbouring solids. In rev-vdW-DF2's tests of this slab with Cl, CO and an adatom, a finer k-mesh than the energies' moved an energy of adsorption by up to 0.02 eV (1.5%), a wider cell (where the site was the same) by 0.02 eV (1.3%), and more held layers by 0.03 eV (2.0%), where the percentages are of those energies' mean size. The solid MoSi2 of a cycle's reactions is the usual form, against which this one's static energy is +0.028 eV an atom in rev-vdW-DF2. The film is taken to be this form of the crystal, though it may grow in another, or be amorphous.", "method": "Plane-wave PAW DFT. rev-vdW-DF2 made the structures and vibrations, from starts that learned potentials proposed, and r²SCAN+rVV10, optB88-vdW and RPBE are single points on those structures. optB88-vdW is close kin to rev-vdW-DF2, so their agreement shows little, and RPBE has no dispersion, so it binds large fragments too weakly. A star marks what is adsorbed. Each fragment is alone in its cell on a clean face, where a film that grows is crowded and rough. Energies are electronic, with no zero-point energy unless they say so. The slab is Mo18Si42, with its lowest 27 atoms held, in a cell of 1.07 nm² by 22.5 Å, with a dipole correction. Its k-mesh is 2×2 shifted for structures and 3×3 for energies, which are extrapolated from a Gaussian smearing of 0.2 eV. Each energy had a search for lower electronic states. rev-vdW-DF2's also tested for a magnet, and the other methods have spin only where it found one. Free molecules and solids were relaxed in rev-vdW-DF2 too, in cells and meshes of their own, and each method has one cutoff for them and the slab. Atoms count as bonded within 1.22 times the sum of their covalent radii plus 0.1 Å, and hollows of different stacking aren't told apart. Wavenumbers are with the slab held still, so by the reduced mass the stretch of a bond to one of its atoms is too low, by up to about half where that atom is much the lighter.", "search": "The learned potential PET-MAD relaxed 112 starts, which were made by docking it at random sites. It then tried 96 changes to the lowest. Another learned potential relaxed 144 more starts. DFT relaxed 5 of the proposed structures.", "known_errors": ["Against 9 binding energies of H, O and small molecules on Ru, Rh and Ir, derived from measurements, the mean absolute error was 0.33 eV (29% of the mean size) in rev-vdW-DF2, 0.49 (43%) in r²SCAN+rVV10, 0.33 (29%) in optB88-vdW and 0.29 (25%) in RPBE. In rev-vdW-DF2, all of them were too strong. RPBE's error is mostly that of NH₃ and two alkanes, which it binds too weakly or not at all. In rev-vdW-DF2, 7 differences between them of over 0.2 eV (0.61 on average) were 25% off, and 100% had the right sign. So rev-vdW-DF2 missed our pass mark (0.2 eV and 25%, with differences under 50% off and 85% right in sign). Trends between faces are barely tested. No measured case had a halogen, a precursor or a large ligand, or was on Mo or a compound.", "A random 75 early fragments were searched again, about three times as hard and from another seed. In rev-vdW-DF2 that found a state over 0.1 eV lower (3% of a mean formation energy) in 6 of them, by at most 0.8 eV. The larger ones among them had had about 50 to 65 starts on PET-MAD, where later ones have 112."], "first_starts_that_became_something_else_on_PET-MAD": {"[I][Si]1[CH]2[CH][CH][CH][CH]21*": 13, "cyclo[CH(Si)CHCHCHCH]* + I*": 11, "cyclo[CH(Si)CHCHCHCHI]*": 1, "cyclo[CCHCH(SiI)CHCH]* + H*": 1, "others": 1}, "formation_energy_eV": {"reaction": "HI(g) + SiH4(g) + 5 CH4(g) → cyclo[CH(SiI)CHCHCHCH]* + 10 H2(g)", "rev-vdW-DF2": 3.08, "r²SCAN+rVV10": 3.68, "optB88-vdW": 3.2, "RPBE": 5.3, "range": "2.22 eV, 58% of their mean size (0.60 eV without RPBE)", "signs": "agree"}, "in_rev-vdW-DF2": {"bonded": "I to 1 Si; Si to 2 Mo and 3 Si; C to 1 Si (×2)", "bonds_to_the_slab_Å": {"I1–Si(s)": [2.82], "Si2–Mo(s)": [2.55, 2.58], "Si2–Si(s)": [2.67, 2.71, 2.86], "C5–Si(s)": [1.94], "C7–Si(s)": [1.97]}, "own_bonds_Å": {"I1–Si2": 2.84, "Si2–C3": 1.95, "C3–C5": 1.55, "C5–C7": 1.56, "C7–C9": 1.5, "C3–C11": 1.49, "C9–C11": 1.35}, "bader_charge_e": -1.29, "bader_charges_e": {"I1": -0.38, "Si2": 0.71, "C3": -0.57, "C5": -0.58, "C7": -0.56, "C9": -0.06, "C11": -0.04}, "work_function_eV": {"clean": 5.07, "with_it": 4.55}, "d_band_centre_of_the_bonded_atoms_when_clean_eV": -0.19, "largest_move_of_a_slab_atom_Å": 0.59, "poses_and_their_eV_above_it_on_the_structures_mesh": [["I to 1 Si; Si to 2 Mo and 3 Si; C to 1 Si (×2)", 0.0], ["I to 1 Si; Si to 2 Mo and 3 Si; C to 1 Si (×2)", 0.12], ["Si to 1 Mo and 1 Si; C to 1 Si (×2)", 0.13], ["I to 1 Si; Si to 2 Mo and 2 Si; C to 1 Si (×2); C to 1 Mo (×2)", 0.26], ["Si to 1 Mo and 2 Si; C to 1 Si (×2)", 0.41]], "structure_Å": "I1 0.00 0.00 2.27; Si2 1.06 2.02 0.58; C3 2.09 2.79 2.05; H4 2.59 1.95 2.57; C5 3.08 3.76 1.36; H6 4.09 3.68 1.80; C7 2.49 5.18 1.61; H8 3.25 5.96 1.79; C9 1.51 4.96 2.72; H10 1.00 5.79 3.22; C11 1.27 3.66 2.94; H12 0.56 3.26 3.67; Si(s) -0.06 -0.37 -0.52; Mo(s) 2.10 0.96 -1.52; Mo(s) 0.63 3.71 -1.27; Si(s) 3.15 3.27 -0.51; Si(s) -1.57 2.35 0.01; Si(s) 1.25 5.61 0.14"}, "run_times": ["a search for a fragment's poses with the learned potential PET-MAD (72 atoms): 904 s on 16 vCPUs (Intel Xeon).", "relaxations with a learned potential, and not DFT (72 atoms): 22 s on one shared H100.", "rev-vdW-DF2 relaxation of a slab, 6 runs (60 to 72 atoms): 35 to 228 s each on 16 vCPUs (AMD EPYC, Intel Xeon).", "rev-vdW-DF2 single point on a slab, with a search for lower electronic states, 3 runs (60 to 72 atoms): 17 to 202 s each on 16 vCPUs (AMD EPYC).", "r²SCAN+rVV10 single point on a slab, with a search for lower electronic states, 2 runs (60 to 72 atoms): 61 to 177 s each on 16 vCPUs (AMD EPYC, Intel Xeon).", "optB88-vdW single point on a slab, with a search for lower electronic states, 2 runs (60 to 72 atoms): 45 to 101 s each on 16 vCPUs (Intel Xeon).", "RPBE single point on a slab, with a search for lower electronic states, 2 runs (60 to 72 atoms): 22 to 34 s each on 16 vCPUs (AMD EPYC, Intel Xeon).", "rev-vdW-DF2 force constants of an adsorbate by finite differences in the DFT code, 2 runs (72 atoms): 323 to 908 s each on 16 vCPUs (AMD EPYC, Intel Xeon)."]}